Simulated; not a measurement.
{"formula": "C4H6DyFO6", "space_group": "C2/m", "property": "Bader charges", "method": {"name": "r²SCAN+rVV10, with Bader's analysis of the density", "program": "our DFT code", "known_error": "In our tests on ten compounds of lanthanides with 4f in the core, our DFT code's charge on the lanthanide was 0.03 to 0.08 e higher than VASP's, and no other element's differed by more."}, "notes": ["Sites are numbered by element in the order of the structure's list, and are given only where an element's atoms differ by 0.05 e or more.", "A Bader charge is not an oxidation state: in a salt it's usually smaller, and in an alloy it also counts how the atoms share the space.", "Our own script averages the atoms' charges, and gives any maximum of the density on a bond between two like atoms of a non-metal or metalloid to those atoms.", "The remaining notes are on the crystal's structure and ground state.", "Dy is calculated as trivalent, with its 4f electrons held in the core, so their moment and levels are left out. Its PAW file is pslibrary's, regenerated with an added f projector that was set by agreement with VASP.", "The gap in r²SCAN+rVV10 is usually too narrow, but the 4f levels that are left out, above all Pr's and Tb's, can really lie inside a wide gap, and make the real one narrower still."], "structure": {"cell": {"a": 9.018, "b": 9.714, "c": 8.809, "beta": 119.22}, "sites": [["Dy", "4i", 0.1003, 0, 0.2358], ["H", "8j", 0.0504, 0.3906, 0.242], ["H", "8j", 0.1223, 0.3359, 0.9596], ["H", "8j", 0.1698, 0.078, 0.5835], ["C", "8j", 0.0872, 0.3752, 0.8301], ["C", "8j", 0.1324, 0.2707, 0.7319], ["O", "4i", 0.2067, 0, 0.5399], ["O", "4i", 0.3257, 0, 0.1594], ["O", "8j", 0.079, 0.1492, 0.7211], ["O", "8j", 0.2206, 0.3088, 0.6652], ["F", "4g", 0, 0.1312, 0]], "relaxed_in": "r²SCAN+rVV10", "starting_structure": "a measured one from the Crystallography Open Database"}, "values": {"mean_charges_e": {"Dy": 2.34, "H": 0.27, "C": 1.1, "O": -1.26, "F": -0.8}, "charges_of_unlike_sites_e": {"H1": 0.11, "H2": 0.09, "H3": 0.63, "C1": 0.45, "C2": 1.75, "O1": -1.25, "O2": -1.17, "O3": -1.31, "O4": -1.28}, "mean_basin_volumes_Å3": {"Dy": 12.7, "H": 4.3, "C": 6.3, "O": 14.8, "F": 13.5}}, "ground_state": {"method": "r²SCAN+rVV10", "program": "our DFT code", "energy_above_hull_meV_per_atom": 127, "magnetic_order_without_4f_moments": "none"}, "notes_on_the_results": {"notes": ["The remaining notes are on the crystal's structure and ground state.", "Its volume ends 6% smaller than in the measured structure from which it began. The calculation leaves out thermal and zero-point expansion."]}, "run_times": {"this_property": ["Our DFT code, r²SCAN+rVV10 single point with Bader charges (36 atoms, 128 k-points): 26 s on 16 vCPUs (AMD EPYC)."]}}